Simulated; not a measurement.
{"material": "amorphous SiO₂/largely crystalline HfO₂ with an oxide layer of 75% Al and 25% Te", "family": "dipole layers between amorphous silica and largely crystalline hafnia", "design": {"dopant": "Al", "codopant": "Te", "share": 25}, "added_cations_1e14_per_cm2": {"Al": 5.44, "Te": 1.81}, "method": "Learned potentials made this structure. NEP89 quenched the two films, and PET-MAD relaxed them, and then, with every mass set to 25 u, melted the middle of the stack at 5000 K, held it at 3200 K for 4.5 ps, cooled it to 1400 K in 9 ps and then to 100 K, and relaxed it. r²SCAN at 500 eV (PAW, Γ point, dipole correction) then relaxed it for up to 12 steps, towards 0.12 eV/Å. Atoms tagged 0 stayed where the potentials put them, and those tagged 2 moved as one body. The undoped stacks' and crystalline oxides' values were calculated beforehand in the DFT code, with the same PAW files. A threshold shift is the vacuum step of a blank, which is the same stack with a layer of HfO₂, less this stack's.", "check_against_measurements": "This method missed its check: for six elements, differences between mean shifts were 0.32 V off, where 0.25 was allowed and predicting no change gives 0.44. That supports a large change's direction, and not its size. The other quantities are unchecked. Measured with Al alone, in other stacks: +40 mV for each 10¹⁴/cm² (Suarez-Segovia et al., IEEE Electron Device Letters), and +0.12 V for 0.56 nm of its oxide (Zheng et al., IEEE Transactions on Electron Devices, 2022). No measured shift was compared for Te.", "limits": "There is no silicon channel, gate metal or fixed charge, and the layer was put at the interface by hand. The potentials have no explicit long-range electrostatics. PET-MAD's energies favour large dipoles more than r²SCAN's do, so it probably exaggerates differences between layers. The slab's free faces can set its gap. The melt's height is fixed by an assumed volume for each oxide, which the added thickness mostly repeats.", "note": "This is one small glass. Its step scatters from glass to glass by 0.6 to 1.2 V, depending on the layer, so only the mean of many is a prediction. A state's shares are as the DFT code divides it among the atoms, and another division would give other shares.", "zero_of_the_shifts": "The blank only adds HfO₂ to HfO₂, which should shift nothing, yet its vacuum step lies 0.26 ± 0.05 V from that of the stack with no layer, for an unknown cause. So the zero of these shifts is unsure by about that much, and those from the blank were mostly more negative than the measured ones. This layer's mean shift is negative from the blank and positive from the stack with no layer, so the calculation doesn't show which way it moves a threshold.", "threshold_shift_of_all_cells_V": {"mean": -0.056, "standard_error": 0.079, "cells": 127, "mean_from_the_stack_with_no_layer": 0.21}, "r2SCAN": {"vacuum_step_hafnia_less_silica_eV": -0.61, "slab_gap_eV": 3.352, "highest_filled_state_shares": {"Si": 0.0, "O": 0.94, "Hf": 0.04, "Al": 0.0, "Te": 0.01}, "lowest_empty_state_shares": {"Si": 0.05, "O": 0.47, "Hf": 0.03, "Al": 0.0, "Te": 0.46}, "threshold_shift_V": -1.016, "largest_force_left_eV_per_angstrom": 0.072, "dopants": {"Al": {"effective_coordination_number": 4.28, "oxygen_bond_angstrom": 1.806, "share_of_its_oxygens_on_Si": 0.25, "share_of_its_oxygens_on_Hf": 0.75}, "Te": {"effective_coordination_number": 3.31, "oxygen_bond_angstrom": 1.922, "share_of_its_oxygens_on_Si": 0.57, "share_of_its_oxygens_on_Hf": 0.43}}, "Si_O_Si_bridges": 42, "oxygens_on_one_Si": 12, "O_O_bonds": 0}, "structure_from_the_learned_potentials": {"cell_angstrom": [10.5, 10.5, 29.0], "elements": "Si Si O O Si O O Si O Si Si Si O O O O Si Si O O O O Si O O O O O Si O Si O O O O O Si O Si O Si O O O O O O O O O Si O Si Si Si Si O Si O O O O O Si Si O O O O O O Si O O O O O O Hf O O O O O Hf O O Hf O Hf O O Hf O O O Hf Hf O Hf Hf O O Hf O O O O Hf Hf O Hf Hf Hf O O O O Hf O O O O O O O Hf O Hf Hf O O Hf O O O O Hf Hf Hf O Hf O O Al O Al O O O O O Al O O O Al O Al Al O O Te Te O", "tags": "100111101110010111010010101001011010100111000111111010001110000100111010112212212112222221111121121222211212222121211112221111112122212121211122111111111111111111111", "positions_angstrom": [[4.773, 6.017, 16.315], [10.06, 7.42, 6.377], [2.42, 7.739, 7.515], [3.468, 8.179, 9.885], [7.778, 2.32, 11.64], [0.544, 3.333, 9.598], [6.32, 5.74, 9.97], [6.4, 3.985, 6.923], [5.656, 9.468, 10.286], [2.731, 1.702, 11.834], [7.483, 1.954, 14.834], [7.18, 6.887, 6.07], [9.618, 8.591, 7.428], [2.837, 9.047, 14.561], [2.889, 2.609, 8.439], [0.587, 9.571, 9.944], [0.271, 3.395, 11.2], [7.536, 4.759, 9.65], [6.654, 5.325, 5.98], [0.154, 4.92, 11.704], [2.307, 5.9, 5.719], [6.117, 7.909, 5.34], [5.112, 5.414, 11.003], [0.992, 3.598, 6.913], [4.098, 4.512, 10.066], [8.722, 7.001, 5.511], [10.153, 7.547, 11.143], [6.251, 1.048, 8.487], [8.091, 9.01, 7.793], [6.348, 5.692, 16.058], [3.432, 8.661, 8.365], [2.316, 0.869, 10.529], [2.538, 0.641, 13.079], [0.709, 1.144, 8.361], [7.313, 3.493, 10.664], [4.889, 4.062, 7.493], [9.552, 6.08, 11.408], [2.571, 5.163, 8.194], [4.986, 8.916, 5.965], [1.596, 8.79, 12.309], [1.585, 0.152, 9.292], [9.828, 10.076, 12.277], [0.806, 8.001, 5.473], [0.138, 6.085, 7.138], [6.625, 2.439, 6.342], [9.742, 9.214, 17.667], [4.23, 2.189, 11.81], [8.888, 5.55, 10.008], [9.067, 1.942, 14.366], [9.42, 2.503, 11.703], [4.619, 8.441, 10.99], [2.778, 10.134, 8.358], [0.259, 8.99, 11.411], [1.266, 2.675, 8.248], [3.678, 4.028, 8.559], [6.469, 0.862, 6.862], [4.846, 6.943, 11.521], [2.814, 9.556, 13.032], [5.416, 4.637, 12.362], [7.447, 4.266, 8.122], [7.717, 10.283, 6.806], [4.834, 8.659, 7.571], [3.55, 8.438, 5.278], [6.729, 0.057, 9.751], [1.484, 5.181, 6.968], [7.299, 7.582, 7.556], [1.517, 2.776, 12.043], [7.951, 9.596, 9.278], [7.3, 0.932, 10.986], [5.354, 0.035, 5.937], [4.195, 9.268, 12.306], [2.321, 7.546, 5.9], [7.966, 7.737, 15.135], [1.881, 9.978, 18.288], [3.593, 4.341, 23.671], [6.038, 7.836, 23.718], [10.133, 0.566, 19.834], [6.358, 6.084, 21.906], [7.475, 0.836, 22.186], [2.536, 4.269, 20.108], [3.637, 6.08, 21.71], [6.896, 2.326, 13.154], [2.437, 7.923, 19.959], [8.892, 9.583, 21.709], [7.475, 4.335, 22.192], [8.846, 7.836, 23.667], [3.592, 0.836, 23.661], [2.226, 7.833, 22.188], [6.033, 0.831, 23.711], [2.879, 3.184, 16.062], [7.768, 2.485, 18.107], [7.126, 9.234, 17.925], [8.92, 9.449, 19.565], [9.009, 5.11, 15.282], [8.839, 0.838, 23.663], [7.275, 6.03, 18.327], [2.894, 10.025, 16.508], [10.14, 6.083, 23.295], [10.141, 7.78, 19.843], [2.226, 4.335, 22.192], [4.891, 9.582, 23.29], [6.357, 2.586, 21.904], [1.112, 9.584, 21.908], [6.427, 4.072, 17.601], [2.747, 2.876, 18.08], [6.037, 4.331, 23.722], [1.177, 4.24, 16.497], [8.885, 2.589, 21.71], [4.889, 6.082, 23.298], [2.223, 0.836, 22.191], [3.636, 2.592, 21.712], [8.922, 6.007, 19.516], [7.478, 7.833, 22.192], [4.004, 2.74, 19.601], [1.107, 6.083, 21.901], [2.502, 0.99, 20.113], [4.97, 8.019, 19.772], [7.617, 7.834, 20.05], [9.16, 2.646, 19.581], [8.844, 4.341, 23.668], [3.639, 9.581, 21.706], [1.106, 2.584, 21.901], [5.017, 0.788, 19.864], [10.266, 4.494, 19.41], [0.393, 2.437, 18.461], [5.266, 2.387, 17.903], [0.992, 7.704, 18.333], [10.122, 6.422, 17.537], [10.138, 9.583, 23.297], [3.718, 6.121, 19.529], [0.788, 7.832, 23.718], [0.782, 0.836, 23.72], [4.888, 2.584, 23.297], [5.053, 4.518, 19.334], [0.786, 4.332, 23.718], [7.863, 4.258, 20.103], [3.595, 7.834, 23.66], [3.724, 9.645, 19.615], [10.137, 2.584, 23.295], [6.342, 0.78, 18.37], [2.267, 1.25, 15.911], [8.398, 9.311, 16.196], [6.362, 9.582, 21.898], [8.885, 6.086, 21.71], [5.021, 3.114, 13.06], [7.637, 0.664, 19.949], [1.12, 0.949, 19.011], [8.546, 6.226, 12.635], [2.077, 5.921, 18.375], [6.89, 3.15, 15.668], [4.8, 6.888, 17.707], [4.009, 3.062, 14.443], [6.354, 7.586, 18.699], [9.995, 9.913, 15.042], [4.512, 10.098, 17.638], [3.922, 6.602, 15.115], [2.36, 7.353, 15.139], [7.298, 0.497, 15.591], [1.33, 4.104, 18.506], [0.072, 5.576, 15.995], [2.133, 8.138, 16.694], [0.944, 6.498, 14.821], [10.413, 0.704, 13.792], [7.619, 5.98, 14.395], [4.346, 4.514, 16.751]]}, "structure_after_r2SCAN": {"cell_angstrom": [10.5, 10.5, 29.0], "elements": "Si Si O O Si O O Si O Si Si Si O O O O Si Si O O O O Si O O O O O Si O Si O O O O O Si O Si O Si O O O O O O O O O Si O Si Si Si Si O Si O O O O O Si Si O O O O O O Si O O O O O O Hf O O O O O Hf O O Hf O Hf O O Hf O O O Hf Hf O Hf Hf O O Hf O O O O Hf Hf O Hf Hf Hf O O O O Hf O O O O O O O Hf O Hf Hf O O Hf O O O O Hf Hf Hf O Hf O O Al O Al O O O O O Al O O O Al O Al Al O O Te Te O", "tags": "100111101110010111010010101001011010100111000111111010001110000100111010112212212112222221111121121222211212222121211112221111112122212121211122111111111111111111111", "positions_angstrom": [[4.648, 5.841, 16.158], [10.06, 7.42, 6.377], [2.42, 7.739, 7.515], [3.512, 8.164, 9.875], [7.816, 2.32, 11.609], [0.564, 3.338, 9.595], [6.341, 5.73, 9.977], [6.4, 3.985, 6.923], [5.686, 9.467, 10.286], [2.73, 1.657, 11.816], [7.436, 1.871, 14.754], [7.18, 6.887, 6.07], [9.618, 8.591, 7.428], [2.756, 8.908, 14.464], [2.889, 2.609, 8.439], [0.563, 9.536, 9.904], [0.307, 3.406, 11.199], [7.559, 4.757, 9.645], [6.654, 5.325, 5.98], [0.209, 4.945, 11.666], [2.307, 5.9, 5.719], [6.117, 7.909, 5.34], [5.127, 5.393, 11.0], [0.992, 3.598, 6.913], [4.106, 4.511, 10.056], [8.722, 7.001, 5.511], [10.058, 7.571, 11.183], [6.251, 1.048, 8.487], [8.091, 9.01, 7.793], [6.228, 5.558, 15.904], [3.432, 8.661, 8.365], [2.275, 0.854, 10.51], [2.505, 0.552, 13.019], [0.709, 1.144, 8.361], [7.328, 3.486, 10.638], [4.889, 4.062, 7.493], [9.555, 6.057, 11.372], [2.571, 5.163, 8.194], [4.986, 8.916, 5.965], [1.663, 8.683, 12.16], [1.56, 0.13, 9.279], [9.954, 10.108, 12.307], [0.806, 8.001, 5.473], [0.138, 6.085, 7.138], [6.625, 2.439, 6.342], [9.625, 9.026, 17.534], [4.248, 2.09, 11.744], [8.932, 5.529, 9.948], [9.035, 1.91, 14.36], [9.449, 2.535, 11.687], [4.662, 8.421, 10.981], [2.778, 10.134, 8.358], [0.264, 8.982, 11.395], [1.266, 2.675, 8.248], [3.678, 4.028, 8.559], [6.469, 0.862, 6.862], [4.882, 6.925, 11.521], [2.81, 9.472, 12.958], [5.394, 4.574, 12.341], [7.447, 4.266, 8.122], [7.717, 10.283, 6.806], [4.834, 8.659, 7.571], [3.55, 8.438, 5.278], [6.749, 0.058, 9.746], [1.484, 5.181, 6.968], [7.299, 7.582, 7.556], [1.552, 2.771, 12.038], [7.965, 9.592, 9.272], [7.366, 0.927, 10.951], [5.354, 0.035, 5.937], [4.237, 9.243, 12.299], [2.321, 7.546, 5.9], [7.921, 7.636, 14.978], [1.714, 9.803, 18.141], [3.427, 4.151, 23.501], [5.872, 7.645, 23.548], [9.978, 0.398, 19.681], [6.192, 5.893, 21.736], [7.309, 0.645, 22.016], [2.365, 4.067, 19.934], [3.471, 5.89, 21.54], [6.902, 2.285, 13.087], [2.285, 7.736, 19.785], [8.726, 9.393, 21.539], [7.309, 4.144, 22.022], [8.68, 7.646, 23.497], [3.426, 0.646, 23.491], [2.06, 7.642, 22.018], [5.867, 0.641, 23.541], [2.742, 3.042, 15.914], [7.647, 2.276, 17.941], [6.998, 9.085, 17.737], [8.774, 9.27, 19.418], [8.859, 4.972, 15.118], [8.674, 0.647, 23.493], [7.123, 5.873, 18.176], [2.726, 9.871, 16.386], [9.974, 5.893, 23.125], [9.992, 7.593, 19.695], [2.06, 4.144, 22.022], [4.725, 9.391, 23.12], [6.191, 2.395, 21.734], [0.946, 9.394, 21.738], [6.312, 3.905, 17.517], [2.62, 2.708, 17.902], [5.871, 4.14, 23.552], [1.032, 4.073, 16.296], [8.719, 2.398, 21.54], [4.723, 5.892, 23.128], [2.057, 0.645, 22.021], [3.47, 2.401, 21.542], [8.778, 5.831, 19.351], [7.312, 7.643, 22.022], [3.848, 2.546, 19.454], [0.941, 5.893, 21.731], [2.345, 0.821, 19.94], [4.826, 7.853, 19.604], [7.46, 7.666, 19.875], [9.02, 2.454, 19.416], [8.678, 4.151, 23.498], [3.473, 9.391, 21.536], [0.94, 2.394, 21.731], [4.862, 0.592, 19.718], [10.111, 4.308, 19.256], [0.255, 2.259, 18.293], [5.14, 2.227, 17.795], [0.837, 7.517, 18.181], [9.966, 6.232, 17.384], [9.973, 9.393, 23.127], [3.569, 5.941, 19.362], [0.622, 7.641, 23.548], [0.616, 0.645, 23.55], [4.722, 2.394, 23.127], [4.888, 4.344, 19.21], [0.621, 4.141, 23.548], [7.685, 4.063, 19.891], [3.43, 7.644, 23.49], [3.571, 9.457, 19.46], [9.971, 2.394, 23.125], [6.188, 0.598, 18.231], [2.099, 1.097, 15.742], [8.324, 9.203, 16.047], [6.196, 9.392, 21.728], [8.72, 5.895, 21.54], [5.002, 3.034, 13.004], [7.482, 0.475, 19.794], [0.959, 0.769, 18.856], [8.465, 6.061, 12.528], [1.928, 5.727, 18.206], [6.754, 3.022, 15.58], [4.662, 6.718, 17.546], [3.909, 2.915, 14.316], [6.206, 7.43, 18.521], [9.994, 9.89, 15.028], [4.358, 9.943, 17.476], [3.775, 6.413, 14.965], [2.234, 7.202, 15.005], [7.237, 0.377, 15.413], [1.186, 3.922, 18.36], [-0.071, 5.425, 15.828], [2.007, 7.966, 16.564], [0.79, 6.394, 14.682], [10.455, 0.734, 13.864], [7.494, 5.894, 14.268], [4.236, 4.341, 16.616]]}, "run_times": ["melt and quench of 2 cells with the learned potential PET-MAD, 64 runs (165 atoms): 1,908 to 4,987 s each on 4 vCPUs (AMD EPYC, Intel Xeon).", "r²SCAN relaxation, 128 runs (165 atoms): 108 to 736 s each on 16 vCPUs (AMD EPYC, Intel Xeon).", "HSE06 single point, 4 runs (165 atoms): 373 to 729 s each on 16 vCPUs (AMD EPYC, Intel Xeon)."]}